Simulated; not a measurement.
{"formula": "NaBa3AuO6", "space_group": "R-3c", "property": "band gap under pressure", "method": {"name": "r²SCAN, from cells of slightly less and more volume with the shape and atoms relaxed, at 0 K", "program": "dft", "known_error": "In our tests of r²SCAN on nine mostly stiff crystals without moments, the gap's dE/d ln V was on average 1.0 eV from the measured one and its dE/dP 7 meV per GPa, though a soft crystal's error per GPa can be many times that."}, "notes": ["The slopes leave out spin–orbit coupling, which can change them.", "The remaining notes are on the crystal's structure and ground state.", "In our tests on compounds of Rh, Ir, Pd, Pt or Au with oxygen or a halogen, the gap in r²SCAN was typically 30 to 50% narrower than HSE06's, which may itself be too wide."], "values": {"gap_slope_with_pressure_meV_per_GPa": 12.6, "gap_slope_with_log_volume_eV": -1.14, "least_direct_gap_slope_with_log_volume_eV": -1.14, "hydrostatic_bulk_modulus_GPa": 90.6}, "structure": {"cell": {"a": 10.167, "c": 11.956}, "sites": [["Na", "6a", 0, 0, 0.25], ["Ba", "18e", 0.3559, 0, 0.25], ["Au", "6b", 0, 0, 0], ["O", "36f", 0.0164, 0.169, 0.3988]], "relaxed_in": "r²SCAN", "starting_structure": "a guess, made by putting other elements into another crystal's structure, and relaxing or resizing it with learned potentials"}, "ground_state": {"method": "r²SCAN", "program": "dft", "energy_above_hull_meV_per_atom": 0, "band_gap_eV": 2.33, "band_gap_with_spin_orbit_eV": 2.35, "magnetic_order": "none"}, "notes_on_the_results": {"notes": ["With 2% less and more volume (steps of 0.02 in ln V), and the shape and atoms relaxed, the pressure changes by +1.90 and −1.73 GPa, which is a bulk modulus of 90.6 GPa. Each 1% of volume changes a by 0.31% and c by 0.39%.", "The r²SCAN gap changes by +23 meV when squeezed and by −23 meV when stretched, so dE/d ln V is −1.14 eV and dE/dP is 12.6 meV per GPa.", "The gap stays direct, so the least direct gap has nearly the same slope."]}, "run_times": {"this_property": ["r²SCAN relaxation in a fixed cell, 5 runs (22 atoms, 112 k-points): from 8 s (1 step) to 22 s (4 steps) on 16 vCPUs (Intel Xeon), summing to 78 s.", "r²SCAN single point with band energies (22 atoms, 32 k-points, bands at 24 k-points): 26 s on 4 vCPUs (Intel Xeon).", "r²SCAN single point with band energies, 2 runs (22 atoms, 32 k-points, bands at 24 k-points): 8 to 11 s each on 16 vCPUs (Intel Xeon).", "Together these used 28 vCPU-minutes."]}}